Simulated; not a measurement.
{"formula": "CdInPSe", "space_group": "R3m", "property": "shifts of the vibrations at Γ with pressure", "method": {"name": "harmonic modes at Γ, from force constants by displacements in r²SCAN+rVV10, in cells with 2% less and more volume, with the shape and atoms relaxed", "program": "The DFT code, with our own scripts for the modes and their slopes", "known_error": "In our tests on 14 insulators without moments, half of 62 measured slopes, all under 10 cm⁻¹ per GPa, were met within 0.4, and nine in ten within 1.1."}, "notes": ["A Grüneisen parameter is −d ln ν/d ln V, and a slope is that times the frequency over the bulk modulus, both at zero pressure and 0 K.", "Under 50 cm⁻¹ neither a Grüneisen parameter nor a slope counts as a value, since a small error in the forces can change them much.", "In our tests, two codes' Grüneisen parameters differed by up to 0.15 for lines above 170 cm⁻¹, and mostly by up to 0.4 for those from 90 to 150, and none under 90 was compared. For a line near 90 cm⁻¹ that pressure softens fast, they were −5.9 and −4.4.", "Polar modes are taken at their transverse frequencies."], "caution": "The crystal's structure or ground state is in some doubt; see the notes after the results.", "structure": {"cell": {"a": 4.211, "c": 20.953}, "sites": [["Cd", "3a", 0, 0, 0], ["In", "3a", 0, 0, 0.4903], ["P", "3a", 0, 0, 0.1207], ["Se", "3a", 0, 0, 0.6165]], "relaxed_in": "r²SCAN+rVV10", "starting_structure": "a calculated one, made by putting other elements into a structure from the Materials Project or the Crystallography Open Database and relaxing it with the learned potential PET-OMat"}, "values": {"highest_mode_slope_cm-1_per_GPa": 7.2, "highest_mode_gruneisen_parameter": 1.46, "least_gruneisen_parameter_of_modes_from_50_cm-1": 0.9, "modes": [{"frequency_cm-1": 41, "symmetry": "E", "allowed_in": "Raman and infrared", "gruneisen_parameter": null, "slope_cm-1_per_GPa": null, "kinetic_energy_and_motion": "In 46%, Cd 30%"}, {"frequency_cm-1": 145, "symmetry": "A1", "allowed_in": "Raman and infrared", "gruneisen_parameter": 0.9, "slope_cm-1_per_GPa": 2.1, "kinetic_energy_and_motion": "Cd 58%, In 31%"}, {"frequency_cm-1": 166, "symmetry": "E", "allowed_in": "Raman and infrared", "gruneisen_parameter": 1.7, "slope_cm-1_per_GPa": 4.5, "kinetic_energy_and_motion": "Se 63%, Cd 37%"}, {"frequency_cm-1": 192, "symmetry": "A1", "allowed_in": "Raman and infrared", "gruneisen_parameter": 1.71, "slope_cm-1_per_GPa": 5.3, "kinetic_energy_and_motion": "Se 65%, In 33%"}, {"frequency_cm-1": 299, "symmetry": "A1", "allowed_in": "Raman and infrared", "gruneisen_parameter": 1.25, "slope_cm-1_per_GPa": 6.0, "kinetic_energy_and_motion": "P 90%; stretches Cd–P"}, {"frequency_cm-1": 307, "symmetry": "E", "allowed_in": "Raman and infrared", "gruneisen_parameter": 1.46, "slope_cm-1_per_GPa": 7.2, "kinetic_energy_and_motion": "P 80%, In 20%; stretches In–P"}], "bulk_modulus_GPa": 62, "percent_change_of_axes_for_1_percent_of_volume": {"a": 0.35, "c": 0.31}}, "ground_state": {"method": "r²SCAN+rVV10", "program": "dft", "energy_above_hull_meV_per_atom": 18, "magnetic_order": "none"}, "notes_on_the_results": {"notes": ["A separate calculation of its harmonic spectrum, by frozen waves, found no imaginary mode at its own wavevectors.", "The remaining notes are on the crystal's structure and ground state.", "At its size, the gap in r²SCAN+rVV10 is typically 20 to 40% too narrow, by our tests, and can be under half the real one."]}, "run_times": {"this_property": ["r²SCAN+rVV10 relaxation in a fixed cell, 5 runs (4 atoms, 392 k-points): from 10 s (2 steps) to 19 s (3 steps) on 4 vCPUs (AMD EPYC), summing to 74 s.", "r²SCAN+rVV10 finite-difference Γ-point phonons with their ground state, 4 runs (4 atoms): from 26 s (242 k-points) to 52 s (864 k-points) on 16 vCPUs (AMD EPYC), summing to 2.7 min.", "Together these used 48 vCPU-minutes."]}}